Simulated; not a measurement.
{"formula": "La2CoRhGe4", "space_group": "Amm2", "property": "plasma frequency and Fermi velocity", "method": {"name": "r²SCAN", "program": "The DFT code and BoltzTraP2 26.3.1", "known_error": "In our tests on 28 metals, its plasma frequencies missed the measured ones by 13% in the median and were mostly too high, most of all in the magnets Fe and FeSn, at 1.7 and 2.6 times the measured."}, "notes": ["BoltzTraP2 interpolated the bands from 3961 irreducible k-points. The sums over the Fermi surface are at 300 K, without spin–orbit coupling, averaged over magnetic domains. The plasma frequency is Drude's, unscreened. All electrons are taken to have one mean free path λ, which isn't calculated. Correlations that make electrons heavier are left out.", "These are the figures of the magnetic order that is given, and can change much with that order."], "caution": "The crystal's structure or ground state is in some doubt; see the notes after the results.", "values": {"plasma_frequency_eV": 2.71, "rms_fermi_velocity_1e5_m_per_s": 3.71, "resistivity_times_mean_free_path_1e-16_ohm_m2": 27.8, "lowest_plasma_frequency_eV": 1.72, "highest_plasma_frequency_eV": 3.44, "resistivity_times_mean_free_path_along_best_axis_1e-16_ohm_m2": 18.8, "resistivity_times_mean_free_path_along_worst_axis_1e-16_ohm_m2": 59.2}, "structure": {"cell": {"a": 4.285, "b": 4.356, "c": 17.152}, "sites": [["La", "2a", 0, 0, 0], ["La", "2b", 0.5, 0, 0.2173], ["Co", "2a", 0, 0, 0.7885], ["Rh", "2b", 0.5, 0, 0.4263], ["Ge", "2a", 0, 0, 0.3533], ["Ge", "2a", 0, 0, 0.6534], ["Ge", "2b", 0.5, 0, 0.5678], ["Ge", "2b", 0.5, 0, 0.8534]], "relaxed_in": "r²SCAN", "starting_structure": "a calculated one from the Open Quantum Materials Database"}, "ground_state": {"method": "r²SCAN", "program": "dft", "energy_above_hull_meV_per_atom": 0, "magnetic_order": "antiferromagnetic"}, "notes_on_the_results": {"notes": ["The plasma frequency is 3.44 eV along a, 2.69 along b and 1.72 along c, with a root mean square of 2.71. On their own k-mesh, these sums have 0.41 states per eV and atom at the Fermi level.", "The resistivity times λ is 18.8 × 10⁻¹⁶ Ω m² along a, 26.4 along b and 59.2 along c, with a harmonic mean of 27.8.", "The remaining notes are on the crystal's structure and ground state.", "Only some starts reach its moments, and DFT often gives such a metal moments that the real one lacks, so this one's may not be real."]}, "run_times": {"this_property": ["r²SCAN single point with band energies, 17 runs (16 atoms, 288 k-points, spin-polarised): from 2.5 min (bands at 77 k-points) to 5.8 min (bands at 565 k-points) on 16 vCPUs (AMD EPYC), summing to 76 min.", "BoltzTraP2, band interpolation and Boltzmann transport, 4 runs (16 atoms, 14 bands): from 5 s (199 irreducible k-points) to 12 s (1,397 irreducible k-points) on 4 vCPUs (AMD EPYC), summing to 33 s.", "BoltzTraP2, band interpolation and Boltzmann transport (16 atoms, 14 bands, 3,961 irreducible k-points): 40 s on 32 vCPUs (Intel Xeon).", "Together these used 21 vCPU-hours."]}}